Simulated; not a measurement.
{"formula": "Y3Pd2Si4", "space_group": "C2/m", "property": "electric field gradients and quadrupole couplings", "method": {"name": "r²SCAN", "program": "our DFT code", "known_error": "In our tests on 74 crystals, 83 quadrupole couplings of various elements lay typically 10% from the measured ones, and within 25% four times in five, though small ones can be far off."}, "notes": ["The gradients are for atoms at rest. Vzz is the tensor's principal value of largest size. A coupling is the size of eQVzz/h, for the isotope's tabulated quadrupole moment Q (Stone, IAEA, INDC(NDS)-0833, 2021). A site's number counts its element's sites in the structure's order.", "The gradient at Pd is what is left of large parts that cancel. In our repeats of gradients over 0.3 × 10²¹ V/m² that passed our other checks, our DFT code's and VASP's sizes differed by over a quarter at 3 of 36 sites of Pd and 12 of 55 of Pt."], "caution": "Some of these results are doubtful; see the notes after them.", "values": {"sites": {"Y1": {"Vzz_1e21_V_per_m2": 3.02, "asymmetry": 0.64}, "Y2": {"Vzz_1e21_V_per_m2": -2.17, "asymmetry": 0.21}, "Pd": {"Vzz_1e21_V_per_m2": 10.0, "asymmetry": 0.22, "Vzz_axis": "at 87° to its shortest bond (to Si)", "isotope": "105Pd", "quadrupole_coupling_size_MHz": 160, "highest_NQR_line_MHz": 47.6}, "Si1": {"Vzz_1e21_V_per_m2": -1.74, "asymmetry": 0.36}, "Si2": {"Vzz_1e21_V_per_m2": 3.09, "asymmetry": 0.37}}}, "structure": {"cell": {"a": 10.81, "b": 4.09, "c": 8.19, "beta": 102.14}, "sites": [["Y", "2a", 0, 0, 0], ["Y", "4i", 0.3359, 0, 0.3326], ["Pd", "4i", 0.3893, 0, 0.7221], ["Si", "4i", 0.0539, 0, 0.3896], ["Si", "4i", 0.2772, 0, 0.9401]], "relaxed_in": "r²SCAN", "starting_structure": "a guess, made by putting other elements into a known structure and scaling its cell"}, "ground_state": {"method": "r²SCAN", "program": "our DFT code", "energy_above_hull_meV_per_atom": 20, "magnetic_order": "none"}, "notes_on_the_results": {"notes": ["By Löwdin's projections, Pd's d orbitals hold 9.28 electrons, and dxy + dx²−y² − (dxz + dyz)/2 − dz² is −0.12, with z along the axis of Vzz. These counts move charge from anions to cations, so they compare only between sites with like neighbours, and to about 0.03 electron. A positive imbalance makes Vzz more positive, but uneven p orbitals, which aren't counted, often outweigh it.", "At Y1, Y2, Si1 and Si2, a coarser mesh of k-points may change the gradient by up to a quarter, or by 0.04 × 10²¹ V/m² where it is small."]}, "run_times": {"this_property": ["Our DFT code, r²SCAN single point with electric field gradients, 2 runs (9 atoms): 15 s (1,296 k-points) and 25 s (2,400 k-points) on 16 vCPUs (AMD EPYC).", "Our DFT code, r²SCAN single point (9 atoms, 576 k-points): 12 s on 16 vCPUs (AMD EPYC).", "Together these used 14 vCPU-minutes."]}}